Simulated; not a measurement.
{"formula": "Sn4Se3S", "space_group": "Pm", "property": "effective masses", "method": {"name": "r²SCAN+rVV10 without spin–orbit coupling or phonons, as the bare bands' conductivity masses, averaged over each edge's carriers at 300 K", "program": "The DFT code and BoltzTraP2 26.3.1", "known_error": "In our tests against HSE06 with spin–orbit coupling, r²SCAN's mean masses were 8% off for the electrons of 12 semiconductors and 13% off for the holes of nine, which were mostly too light."}, "notes": ["The layers lie in the ab plane.", "A carrier's mass is the harmonic mean over directions.", "The distance to the next band is the least at one k-point, among the states within 0.1 eV of the edge.", "Spin–orbit coupling on its heavy atoms can change the masses markedly.", "Coordinates of k are in the reciprocal axes of the conventional cell."], "caution": "The crystal's structure or ground state is in some doubt; see the notes after the results.", "values": {"electron_mass_mₑ": 0.25, "electron_masses_by_direction_mₑ": {"along b": 0.18, "along a": 0.21, "along c": 0.54}, "electron_mass_within_layers_mₑ": 0.19, "electron_density_of_states_mass_mₑ": 0.46, "effective_density_of_conduction_states_at_300_K_per_cm3": 7.7e+18, "conduction_bottom_at": "near k = (0, 0.34, 0.01)", "distance_to_the_next_conduction_band_eV": 0.64, "hole_mass_mₑ": 0.46, "hole_masses_by_direction_mₑ": {"along b": 0.24, "at 7° from a": 0.48, "at 7° from the normal to the ab plane": 2.8}, "hole_mass_within_layers_mₑ": 0.33, "hole_density_of_states_mass_mₑ": 0.85, "effective_density_of_valence_states_at_300_K_per_cm3": 2e+19, "valence_top_at": "near k = (0.46, 0, −0.17)", "distance_to_the_next_valence_band_eV": 0.09}, "structure": {"cell": {"a": 4.559, "b": 4.079, "c": 11.425, "beta": 90.15}, "sites": [["Sn", "1a", 0, 0, 0], ["Sn", "1a", 0.2405, 0, 0.502], ["Sn", "1b", 0.4662, 0.5, 0.2595], ["Sn", "1b", 0.7451, 0.5, 0.7711], ["Se", "1a", 0.3438, 0, 0.7416], ["Se", "1a", 0.8715, 0, 0.2362], ["Se", "1b", 0.8398, 0.5, 0.5332], ["S", "1b", 0.3674, 0.5, 0.0335]], "relaxed_in": "r²SCAN+rVV10", "starting_structure": "a calculated one from the Open Quantum Materials Database"}, "ground_state": {"method": "r²SCAN+rVV10", "program": "dft", "energy_above_hull_meV_per_atom": 3, "magnetic_order": "none"}, "notes_on_the_results": {"notes": ["The remaining notes are on the crystal's structure and ground state.", "At its size, the gap in r²SCAN+rVV10 is typically 20 to 40% too narrow, by our tests, and can be under half the real one."]}, "run_times": {"this_property": ["r²SCAN+rVV10 single point with band energies, 6 runs (8 atoms, 100 k-points): from 9 s (bands at 57 k-points) to 20 s (bands at 320 k-points) on 16 vCPUs (AMD EPYC), summing to 81 s.", "r²SCAN+rVV10 single point with band energies (8 atoms, 100 k-points, bands at 2 k-points): 15 s on 4 vCPUs (AMD EPYC).", "BoltzTraP2, band interpolation and Boltzmann transport (8 atoms, 5 bands, 611 irreducible k-points): 37 s on 4 vCPUs (AMD EPYC).", "Together these used 25 vCPU-minutes."]}}